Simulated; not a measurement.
{"formula": "Rb2PuBr4F2", "space_group": "P-1", "property": "magnetic ground state among collinear orders", "method": {"name": "r²SCAN+U (U = 1 eV on Pu)", "program": "dft", "known_error": "Our tests don't give its error for the magnetic order of a compound of Np or Pu, and it can choose the wrong order, or give one to a crystal that really has none."}, "notes": ["The moments are spins alone, and a site's is that within a sphere whose radius is about 0.4 of its atom's shortest bond.", "The values with spin–orbit coupling rest on a further run, with no atom moved and the spins started along c. All the others leave it out. A small change in an actinide's spin doesn't show that the coupling matters little.", "The moments on plutonium are the spins alone, without the orbital moment, which opposes the spin and is usually as large or larger. The real moments on plutonium, and their order, may be quite different, or they may vanish."], "caution": "Some of these results are doubtful; see the notes after them.", "structure": {"cell": {"a": 6.325, "b": 6.938, "c": 7.113, "alpha": 69.49, "beta": 85.84, "gamma": 76}, "sites": [["Rb", "2i", 0.3669, 0.3778, 0.2732], ["Pu", "1a", 0, 0, 0], ["Br", "2i", 0.1822, 0.3473, 0.8006], ["Br", "2i", 0.2341, 0.8963, 0.3529], ["F", "2i", 0.26, 0.7785, 0.9339]], "relaxed_in": "r²SCAN+U (U = 1 eV on Pu)", "starting_structure": "a calculated one from the Alexandria database"}, "values": {"magnetic_order": "ferromagnetic", "kind_of_order_is_decided_in_this_method": false, "net_moment_μB_per_formula_unit": 4.0, "magnetisation_T": 0.16, "site_moments_μB": {"Pu": 3.49}, "with_spin_orbit": {"sizes_of_spin_moments_μB": {"Pu": 3.33}, "net_spin_moment_μB_per_formula_unit": 3.87}, "without_it_on_the_same_k_points": {"sizes_of_spin_moments_μB": {"Pu": 3.49}, "net_spin_moment_μB_per_formula_unit": 4.0}, "list_of_orders": [{"order": "spins opposed in all of the Pu–Pu pairs at 6.32 Å, all at 6.94 Å and all at 7.11 Å", "energy_meV_per_magnetic_atom": -1.0}, {"order": "spins opposed in all of the Pu–Pu pairs at 6.32 Å, none at 6.94 Å and none at 7.11 Å", "energy_meV_per_magnetic_atom": -0.4}, {"order": "spins opposed in none of the Pu–Pu pairs at 6.32 Å, all at 6.94 Å and all at 7.11 Å", "energy_meV_per_magnetic_atom": -0.2}, {"order": "spins opposed in all of the Pu–Pu pairs at 6.32 Å, all at 6.94 Å and none at 7.11 Å", "energy_meV_per_magnetic_atom": -0.2}, {"order": "parallel spins", "energy_meV_per_magnetic_atom": 0}]}, "ground_state": {"method": "r²SCAN+U", "program": "dft", "energy_above_hull_meV_per_atom": 59}, "notes_on_the_results": {"notes": ["By their coarse meshes of k-points, the list's energies can be several meV off.", "The crystal's relaxation moved far from the starting structure.", "The crystal's relaxation began in space group C2/m with 9 atoms in the primitive cell, and didn't keep that symmetry.", "The magnetic order is undecided, since the lowest states are too close to rank with confidence. One of them has opposed spins and no net moment, and the values are for another.", "This is the lowest state found from 12 collinear starts. The list's distances and energies, per Pu, are from rougher runs with fewer k-points, on the structure relaxed from parallel spins. With the full k-points, and relaxed only where that promised a gain, the best other state lies 0.1 meV per Pu higher. The gap depends on the order: in r²SCAN+U and on the same k-points, another state, with opposed spins and no net moment, has a gap that is 0.10 eV wider. The list leaves out further states, from +0.1 up.", "The electrons with a U may settle in several states, and this is the lowest that a search found in this cell. The orbitals with a U have less symmetry than the starting structure, and the atoms were free to follow. An order of f orbitals can distort a crystal far more here than it really does."]}}